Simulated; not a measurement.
{"formula": "KMgF3", "space_group": "Pm-3m", "property": "the optical frequencies, with the atoms that move in each", "method": {"name": "lattice dynamics at Γ, starting from the crystal as relaxed in r²SCAN+D4", "program": "our DFT code", "run_in": "r²SCAN+D4", "as_run": ["Our DFT code calculated the vibrations at Γ from displacements in r²SCAN+D4, for the relaxed crystal."], "in_general": "The harmonic frequencies at the zone centre of the primitive cell are calculated in the ground state's own method and magnetic order, for a metal or an insulator. They leave out the longitudinal shift, anharmonicity and the rest of the zone, so they can't show that a crystal is stable. Against 15 or more crystals' measurements, r²SCAN's and HSE06's highest frequency was typically 2 or 3% off, more if soft. Our DFT code gives the force constants, or VASP the forces on displaced atoms, from which our own scripts take them. The scripts impose the crystal's symmetry and the acoustic sum rule, and find the modes."}, "notes": ["Our DFT code calculated the vibrations at Γ from displacements in r²SCAN+D4, for the relaxed crystal."], "values": {"lowest_optical_vibration_at_Γ_in_cm⁻¹": 161, "highest_vibration_at_Γ_without_the_longitudinal_shift_in_cm⁻¹": 481}, "structure": {"cell": {"a": 3.973}, "sites": [["K", "1a", 0, 0, 0], ["Mg", "1b", 0.5, 0.5, 0.5], ["F", "3c", 0, 0.5, 0.5]], "relaxed_in": "r²SCAN+D4", "starting_structure": "a measured one from the Crystallography Open Database"}, "notes_on_the_results": {"notes": ["Optical vibrations at Γ in cm⁻¹, each with the element that has the largest share of its kinetic energy: 161 (×3, 67% K), 196 (×3, 100% F), 294 (×3, 56% F), 481 (×3, 69% F). In a polar crystal these are the transverse frequencies.", "Each element's frequency in cm⁻¹, if one of its atoms moved in every primitive cell, all in step, with the other atoms held, as a root mean square over sites and directions: K 133, Mg 332 and F 291. That leaves out the forces between an atom and its own copies, the nearest 4.0 Å away, so an atom that moved alone could be far faster. The root mean square of all the frequencies at Γ, with the three acoustic ones as zero, is 276 cm⁻¹."]}, "run_times": {"this_calculation": ["Our DFT code, r²SCAN+D4 finite-difference Γ-point phonons with their ground state (5 atoms, 128 k-points): 15 s on 4 vCPUs (AMD EPYC)."]}}